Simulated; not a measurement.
{"formula": "Y2SiO5", "space_group": "C2/c", "property": "vacancy", "of": {"defect": "Si vacancy", "charge": 0}, "method": {"name": "r²SCAN supercell, relaxed in a fixed cell", "program": "dft", "known_error": "In 25 pure metals the vacancy's energy was 0.3 eV from the measured one on average and up to 1.1 eV off, and five vacancies other than O's in compounds with a gap were 0.2 to 1.1 eV too low; no alloy or metallic compound was checked, and of magnetic compounds only two oxides, whose O vacancies were 0.3 and 0.9 eV too high."}, "notes": ["Those differ slightly, which adds to the error of any difference between the runs, and can by itself fail a check.", "It is in a supercell of 96 atoms that repeats every 10.4 Å.", "In the compound the chemical potential of Si is at most its element's, and wherever it is lower, the vacancy costs less by as much.", "Only the neutral defect was calculated, though in a crystal with a gap a charged one may cost less.", "The remaining notes are on the crystal's structure and ground state.", "The gap in r²SCAN is typically 20 to 30% too narrow, by our tests."], "caution": "Some of these results are doubtful; see the notes after them.", "structure": {"cell": {"a": 14.431, "b": 6.739, "c": 10.426, "beta": 122.2}, "sites": [["Y", "8f", 0.0367, 0.2446, 0.4653], ["Y", "8f", 0.1416, 0.1234, 0.8352], ["Si", "8f", 0.1814, 0.4094, 0.3075], ["O", "8f", 0.0178, 0.0954, 0.8974], ["O", "8f", 0.0898, 0.4978, 0.1415], ["O", "8f", 0.1191, 0.2133, 0.3206], ["O", "8f", 0.2036, 0.1466, 0.6751], ["O", "8f", 0.2005, 0.4319, 0.9371]], "relaxed_in": "r²SCAN", "starting_structure": "a measured one from the Crystallography Open Database"}, "values": {"formation_energy_with_its_atom_put_in_its_element_eV": 13.3, "the_same_with_no_atom_moved_eV": 15.93, "element_as": "Si (space group Fd-3m)", "change_of_net_moment_muB": null}, "ground_state": {"method": "r²SCAN", "program": "dft", "energy_above_hull_meV_per_atom": 0, "magnetic_order": "none"}, "notes_on_the_results": {"notes": ["Relaxing moves the nearest atoms: 4 O by between 0.16 Å inwards and 0.37 Å outwards. That counts only the distance from the site, and the whole move is up to 1.08 Å. The distances that shorten by 0.4 Å or more, to under 3.6 Å, are 1 O–Y from 3.09 to 2.35 Å, 1 O–O from 2.67 to 1.31 Å, 1 O–Y from 3.97 to 3.24 Å, 1 O–Y from 4.31 to 3.45 Å, 1 O–O from 3.07 to 2.51 Å, 1 O–O from 3.47 to 2.82 Å and 2 more, which may include new bonds.", "It has a moment of 2.00 μB. A state with another net moment lies within 0.01 eV of this one, so its moment is unsure. The crystal's gap in r²SCAN is 5.46 eV, and the vacancy leaves 3.0 electrons in it, about 0.5 eV above the valence band, and 1.0 empty states in it, about 1.8 eV above the valence band, and 1.0 empty states in it, about 2.2 eV above the valence band. Further filled levels lie up to about 0.3 eV above the valence band.", "Many real oxides, nitrides and halides trap a hole on one or two anions beside a cation's vacancy, and a functional without exact exchange tends to spread it. So such a vacancy's empty levels may lie much deeper in the gap, and nothing here shows that it is a shallow acceptor.", "A learned potential (PET-OMat) gave DFT its first guess. It also pushed the atoms around this vacancy to look for other minima, and the lowest that it reached in that way led DFT to a higher form. Six further starting structures for DFT had a new bond or two between the vacancy's anions. Those gave no clearly lower form. Each guess in which two O had paired was also relaxed with spin on them from its first step. That gave the lowest form. Such a search can miss a still lower form. Also relaxed: the same site from a pushed guess, 0.18 eV higher (its largest move is O's 1.23 Å, its shortest new contact is O–O at 1.42 Å and its highest filled level lies about 1.2 eV above the valence band); the same site from a starting structure with bonded anions, 0.20 eV higher (its largest move is O's 1.60 Å, its shortest new contact is O–O at 1.46 Å and its highest filled level lies about 1.7 eV above the valence band); the same site from a starting structure with bonded anions, 0.48 eV higher (its largest move is O's 1.90 Å, its shortest new contact is O–O at 1.45 Å and its highest filled level lies about 1.2 eV above the valence band); the same site from a starting structure with bonded anions, 0.56 eV higher; the same site from a starting structure with bonded anions, 0.65 eV higher; the same site from the undistorted crystal, 1.19 eV higher. Part of that comparison is only on the relaxation's coarser k-points."]}, "run_times": {"this_property": ["The learned potential PET-OMat, relaxations of a supercell with a vacancy (95 atoms, 1 defect position): 1.8 min on 16 vCPUs (AMD EPYC).", "r²SCAN relaxation in a fixed cell, 12 runs (6 k-points): from 41 s (96 atoms, 5 steps) to 4.8 min (95 atoms, spin-polarised, 10 steps) on 16 vCPUs, summing to 23 min.", "r²SCAN single point, 20 runs: from 13 s (32 atoms, 48 k-points) to 4.7 min (95 atoms, 16 k-points, spin-polarised) on 16 vCPUs, summing to 19 min.", "r²SCAN single point, 4 runs: from 11 s (32 atoms, 18 k-points) to 5.4 min (95 atoms, 6 k-points, spin-polarised) on 4 vCPUs, summing to 12 min.", "r²SCAN single point (95 atoms, 6 k-points, spin-polarised): 29 min on 4 vCPUs (Intel Xeon).", "Together these used 14 vCPU-hours.", "Its runs, timed or not, include those on the perfect crystal, but not any shared ones behind its element's energy."]}}